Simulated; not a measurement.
{"material": "amorphous In₇₄Zn₂₀W₆ oxide", "family": "amorphous oxide semiconductors", "design": {"base": "In", "second": "W", "second_percent": 6, "third": "Zn", "third_percent": 20, "fourth": null, "fourth_percent": 0}, "nominal_atomic_percent": {"In": 29.72, "O": 59.84, "W": 2.41, "Zn": 8.03}, "method": "One cell of this glass, which learned potentials quenched from the melt and DFT then relaxed. One cell's values scatter about the glass's. Springs kept the hot anions from pairing. So fast a quench leaves more disorder than a real glass has, and the composition may really crystallise or unmix. VASP then calculated the cells in r²SCAN+rVV10 at one k-point, without spin. A cell counts as relaxed if no force is over 0.15 eV/Å. A learned potential proposes how the ions follow a strain or a field, and directions in which it slides are pinned. That can leave one cell's modulus a fifth too high. The moduli are Voigt's averages, an upper bound. Neighbours are counted within 1.32 times the cation's usual distance to its three nearest anions, and their means are over the cations. The mean bond length averages each kind of bond's median. The formation energy is from the elements' crystals and molecules, whose runs had their own cutoff and k-meshes, with no correction. The electrons' responses are plain r²SCAN's. The spectrum is of independent electrons on a finer mesh, with the empty bands raised by HSE06's shift. Tauc's line is fitted where α is 30,000 to 200,000 per cm, and no gap is given where it ends well below the cells' lowest transitions. The index is at 633 nm, from ε∞ in a finite field, with that spectrum's dispersion.", "check_against_measurements": {"summary": "Against measurements on dense films and bulk glasses of oxides and oxynitrides, this method's mean error, and its root-mean-square error in a change, were: density 1% low and 5% (45 cases); Young's modulus 18% low and 21% (29 cases); index 1% high and 3% (34 cases); dielectric constant κ 3% low and 37% (76 cases); Tauc gap 13% low and 23% (31 cases, and 1 with no value). Over amorphous materials of all sorts, they were 1% high and 2% for 50 bond lengths, and 1% high and 13% for 53 coordination numbers. No formation energy or thermal conductivity was compared.", "properties": {"density": {"bar": "met", "least_change_taken_as_resolved": "12%"}, "Young's modulus": {"bar": "missed, with an error in a change of 21% (23% among films), against a bar of 11% and 64% for predicting no change", "least_change_taken_as_resolved": "26%"}, "refractive index": {"bar": "missed, with an error in a change of 4.1% among films, against a bar of 3.5% and 19% for predicting no change", "least_change_taken_as_resolved": "7%"}, "dielectric constant κ": {"bar": "missed, with an error in a change of 37% (45% among films), against a bar of 15% and 90% for predicting no change", "least_change_taken_as_resolved": "57%"}, "mean bond length": {"bar": "missed, with an error in a change of 2.7% among films, against a bar of 2% and 22% for predicting no change", "least_change_taken_as_resolved": "4%"}, "mean coordination number": {"bar": "missed, with an error in a change of 13% (15% among films), against a bar of 10% and 69% for predicting no change", "least_change_taken_as_resolved": "17%"}}}, "atoms_in_the_cell": {"In": 30, "O": 59, "W": 2, "Zn": 8}, "density_g_per_cm3": 6.831, "youngs_modulus_gpa": 102.566, "mean_coordination": 5.3, "mean_bond_length_angstrom": 2.111, "formation_energy_ev_per_atom": -1.784, "bulk_modulus_gpa": 108.328, "shear_modulus_gpa": 38.208, "failures": [], "structure_from_the_learned_potential": {"cubic_cell_side_angstrom": 10.909, "positions_angstrom": {"In": [[8.724, 10.645, 5.565], [7.791, 7.936, 8.505], [3.395, 4.094, 4.133], [10.229, 9.713, 10.752], [10.154, 3.937, 4.414], [5.763, 7.823, 5.612], [3.973, 7.615, 2.224], [9.987, 6.562, 1.679], [0.575, 1.117, 6.324], [6.092, 10.354, 0.047], [2.855, 10.699, 8.982], [7.097, 7.704, 1.061], [4.708, 4.489, 0.469], [0.423, 1.254, 2.745], [6.509, 5.596, 3.371], [6.832, 4.787, 6.533], [1.257, 4.226, 1.803], [1.442, 7.132, 10.173], [1.477, 6.921, 4.494], [5.7, 2.293, 9.087], [0.245, 2.244, 9.82], [3.472, 0.577, 4.411], [3.327, 1.589, 1.038], [0.481, 4.914, 7.219], [9.645, 5.237, 9.814], [0.112, 8.477, 7.596], [6.565, 2.351, 4.463], [5.672, 10.629, 7.15], [9.085, 7.476, 4.635], [4.453, 7.66, 9.458]], "O": [[7.401, 6.402, 5.286], [4.101, 9.225, 8.039], [7.881, 9.643, 3.891], [8.132, 9.593, 0.738], [1.239, 2.312, 0.735], [5.556, 4.2, 4.707], [4.105, 2.752, 10.354], [8.958, 1.617, 2.298], [6.928, 8.955, 6.921], [4.921, 5.55, 9.503], [8.598, 6.605, 0.002], [6.703, 0.334, 9.041], [6.655, 3.735, 10.835], [0.252, 8.076, 0.72], [9.613, 8.803, 6.113], [9.345, 9.19, 8.871], [3.993, 10.828, 10.766], [4.74, 9.736, 5.266], [4.775, 3.823, 7.515], [6.324, 8.339, 9.998], [8.233, 3.487, 5.348], [7.164, 3.62, 2.583], [10.403, 0.627, 4.58], [3.274, 2.444, 5.343], [5.222, 6.417, 7.082], [10.893, 3.119, 6.2], [3.586, 3.543, 2.019], [0.553, 5.402, 0.181], [10.689, 10.417, 1.859], [10.121, 4.683, 2.501], [2.445, 0.538, 2.623], [8.096, 6.886, 2.743], [2.809, 6.649, 8.499], [2.244, 10.857, 6.005], [1.24, 9.255, 9.257], [10.712, 7.678, 3.371], [10.671, 5.803, 5.424], [5.332, 1.012, 3.416], [4.316, 1.103, 7.937], [9.521, 0.849, 7.227], [9.203, 3.378, 0.155], [9.817, 0.752, 10.204], [1.042, 3.053, 3.564], [5.559, 6.135, 1.484], [10.243, 3.694, 8.61], [4.989, 6.975, 3.95], [2.346, 5.633, 3.084], [7.27, 3.332, 8.054], [2.972, 5.447, 5.886], [0.007, 6.543, 8.555], [2.269, 4.128, 8.053], [2.5, 8.506, 3.378], [1.623, 7.931, 6.282], [3.256, 7.497, 0.249], [1.531, 1.36, 8.36], [6.954, 0.872, 5.895], [7.983, 5.91, 8.225], [5.581, 9.104, 1.821], [6.824, 1.326, 0.74]], "W": [[7.921, 2.672, 1.203], [3.699, 5.306, 7.555]], "Zn": [[8.612, 0.235, 8.812], [8.788, 10.443, 2.376], [8.967, 2.745, 7.156], [0.991, 9.058, 2.415], [6.014, 10.106, 3.477], [3.058, 9.119, 6.267], [3.042, 2.407, 7.268], [6.817, 4.983, 9.412]]}}, "structure_relaxed_by_dft": {"cubic_cell_side_angstrom": 10.867, "positions_angstrom": {"In": [[8.683, 10.62, 5.525], [7.771, 7.893, 8.506], [3.326, 4.038, 4.141], [10.182, 9.688, 10.714], [10.097, 3.909, 4.395], [5.766, 7.768, 5.585], [3.931, 7.576, 2.252], [9.949, 6.546, 1.666], [0.579, 1.116, 6.28], [6.088, 10.341, 0.053], [2.835, 10.647, 8.946], [7.066, 7.682, 1.068], [4.711, 4.507, 0.52], [0.409, 1.292, 2.69], [6.469, 5.543, 3.363], [6.785, 4.719, 6.519], [1.261, 4.235, 1.768], [1.421, 7.125, 10.129], [1.461, 6.901, 4.466], [5.667, 2.209, 8.98], [0.246, 2.268, 9.773], [3.426, 0.487, 4.386], [3.369, 1.577, 1.069], [0.545, 4.927, 7.166], [9.589, 5.236, 9.739], [0.105, 8.476, 7.556], [6.519, 2.325, 4.398], [5.638, 10.546, 7.092], [9.06, 7.41, 4.632], [4.429, 7.628, 9.453]], "O": [[7.374, 6.336, 5.267], [4.09, 9.162, 8.012], [7.831, 9.607, 3.873], [8.076, 9.598, 0.738], [1.28, 2.317, 0.712], [5.493, 4.153, 4.719], [4.265, 2.732, 10.385], [8.942, 1.649, 2.264], [6.919, 8.89, 6.888], [4.878, 5.503, 9.471], [8.607, 6.68, 10.82], [6.667, 0.274, 8.959], [6.789, 4.045, 0.179], [0.262, 8.063, 0.728], [9.6, 8.798, 6.054], [9.315, 9.166, 8.833], [3.998, 10.798, 10.718], [4.712, 9.68, 5.236], [4.771, 3.763, 7.489], [6.297, 8.306, 9.97], [8.206, 3.453, 5.392], [7.157, 3.568, 2.676], [10.34, 0.688, 4.532], [3.225, 2.357, 5.318], [5.16, 6.347, 7.02], [0.094, 3.133, 6.146], [3.575, 3.534, 2.026], [0.544, 5.386, 0.155], [10.633, 10.397, 1.841], [10.045, 4.644, 2.467], [2.405, 0.512, 2.598], [8.059, 6.842, 2.731], [2.789, 6.621, 8.479], [2.179, 10.729, 5.979], [1.241, 9.222, 9.219], [10.671, 7.659, 3.347], [10.592, 5.791, 5.384], [5.259, 0.999, 3.336], [4.27, 1.059, 7.875], [9.487, 0.86, 7.176], [9.256, 3.367, 0.098], [9.797, 0.759, 10.143], [1.066, 3.083, 3.532], [5.512, 6.168, 1.506], [10.214, 3.707, 8.525], [4.929, 6.903, 3.976], [2.355, 5.639, 3.056], [7.254, 3.3, 8.129], [2.847, 5.334, 5.917], [0.002, 6.533, 8.502], [2.281, 4.077, 8.145], [2.496, 8.522, 3.413], [1.611, 7.828, 6.286], [3.23, 7.43, 0.271], [1.513, 1.342, 8.324], [6.892, 0.863, 5.841], [7.936, 5.871, 8.176], [5.532, 9.07, 1.808], [6.847, 1.449, 0.56]], "W": [[7.927, 2.757, 1.164], [3.676, 5.254, 7.575]], "Zn": [[8.581, 0.246, 8.764], [8.744, 10.45, 2.38], [8.97, 2.763, 7.164], [0.99, 9.06, 2.42], [5.972, 10.056, 3.451], [3.043, 9.017, 6.26], [2.996, 2.385, 7.234], [6.769, 4.933, 9.374]]}}, "run_times": ["melt and quench on the learned potential PET-MAD-S 1.6 (with VASP's single points, to correct its pressure), 6 runs (99 to 103 atoms): 2,518 to 8,160 s each on 16 vCPUs (AMD EPYC, Intel Xeon).", "r²SCAN+rVV10 relaxation in VASP, 6 runs (99 to 103 atoms): 1,641 to 4,185 s each on 16 vCPUs (AMD EPYC, Intel Xeon).", "r²SCAN response to a field in VASP, 4 runs (99 to 103 atoms): 1,462 to 3,784 s each on 16 vCPUs (AMD EPYC, Intel Xeon).", "r²SCAN+rVV10 force constants in VASP, 4 runs (99 to 103 atoms): 1,964 to 3,026 s each on 16 vCPUs (AMD EPYC).", "r²SCAN+rVV10 elastic constants in VASP, 6 runs (99 to 103 atoms): 3,097 to 8,271 s each on 16 vCPUs (AMD EPYC, Intel Xeon).", "HSE06 levels in VASP, 4 runs (99 to 103 atoms): 322 to 460 s each on 16 vCPUs (AMD EPYC).", "r²SCAN optical spectrum in VASP, 4 runs (99 to 103 atoms): 1,245 to 2,354 s each on 16 vCPUs (AMD EPYC, Intel Xeon)."]}